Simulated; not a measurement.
{"formula": "Ba2VO2F5", "space_group": "P-1", "property": "refractive index and optical absorption", "method": {"name": "r²SCAN by independent particles, moved to HSE06's gap, without excitons, local fields, phonons or spin–orbit coupling", "program": "dft", "known_error": "In our tests on 54 crystals with direct gaps over 1.2 eV, it missed the refractive index measured below the gap by 3% on average, while Abbe numbers were about a quarter too high, and absorption near the edge was often only half the measured."}, "notes": ["The onsets share the error of HSE06's gap. In our tests on 35 oxides of early transition metals to which it gave over 4 eV, HSE06's gap was always wider than the measured one, mostly an edge of absorption, by 1.0 eV on average.", "The remaining notes are on the crystal's structure and ground state.", "In our tests on thirteen oxides of pentavalent V, the gap in r²SCAN was from 13% narrower than the measured one to 30% wider, and more often wider."], "structure": {"cell": {"a": 5.795, "b": 7.632, "c": 8.71, "alpha": 102.15, "beta": 108.24, "gamma": 110.48}, "sites": [["Ba", "2i", 0.0319, 0.2392, 0.3918], ["Ba", "2i", 0.2757, 0.7771, 0.2295], ["V", "2i", 0.3956, 0.3067, 0.0931], ["O", "2i", 0.0908, 0.2559, 0.0853], ["O", "2i", 0.4941, 0.1649, 0.1848], ["F", "2i", 0.175, 0.6044, 0.4291], ["F", "2i", 0.2562, 0.0159, 0.4925], ["F", "2i", 0.2674, 0.1506, 0.8584], ["F", "2i", 0.2933, 0.5371, 0.9526], ["F", "2i", 0.4393, 0.4556, 0.7142]], "relaxed_in": "r²SCAN", "starting_structure": "a guess, made by putting other elements into another crystal's structure, and relaxing or resizing it with learned potentials"}, "values": {"refractive_index_at_long_wavelengths": 1.69, "electronic_permittivity": 2.86, "refractive_index_at_589_nm": 1.72, "refractive_index_at_589_nm_by_polarisation": {"at 51° from c": 1.62, "at 39° from c": 1.71, "at 26° from a": 1.82}, "birefringence_at_long_wavelengths": 0.178, "birefringence_at_589_nm": 0.198, "abbe_number": 39, "onset_of_direct_absorption_at_1_per_μm_eV": 5.57, "onset_above_band_gap_eV": 0.46, "onset_of_direct_absorption_at_10_per_μm_eV": 5.73, "direct_absorption_at_589_nm_per_μm": 0, "efficiency_of_an_ideal_solar_cell_0.5_μm_thick_by_direct_absorption_percent": 0.0}, "ground_state": {"method": "r²SCAN", "program": "dft", "energy_above_hull_meV_per_atom": 0, "magnetic_order": "none"}, "notes_on_the_results": {"notes": ["Every transition is moved up by 1.40 eV, which makes the least direct gap 5.12 eV, as in HSE06. That is also its band gap, to within 0.02 eV.", "The transition across r²SCAN's least direct gap, at Γ, is forbidden or nearly so: its Kane energy 2|p|²/m is under 0.01 eV. No transition at that point up to 3.0 eV higher has a mean Kane energy of 1 eV.", "Direct absorption that is under 1 per μm, but can still matter in a thick piece, begins at the least direct gap of 5.12 eV.", "Some polarisation reaches 1 per μm at 5.30 eV, and at 5.71 eV all of them do, a spread of 0.41 eV. The first polarisation lies at 51° from a and the last at 27° from c, 86° apart. In between, the strongest absorption falls back to 0.21 per μm, at 5.40 eV.", "Up to 12 eV, the mean ε₂, smoothed, has peaks of 4.3 at 6.1 eV, 1.7 at 7.4 eV, 3.0 at 9.3 eV and 2.0 at 10.2 eV."]}, "run_times": {"this_property": ["HSE06 single point with band energies (20 atoms, 24 k-points, bands at 6 k-points): 31 s on 16 vCPUs (AMD EPYC).", "r²SCAN single point with independent-particle optics, 2 runs (20 atoms, 60 k-points): 19 s (1 k-point for the optics, 67 empty bands) and 4.0 min (96 empty bands) on 16 vCPUs (AMD EPYC).", "Together these used 77 vCPU-minutes."]}}